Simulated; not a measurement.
{"formula": "BiPS4", "space_group": "Ibca", "property": "the gap, split-off energies, and Rashba and valley splittings of an insulator", "method": {"name": "a study of the band edges with spin–orbit coupling, starting from the crystal as relaxed in r²SCAN+rVV10", "program": "dft", "settings": {"functional": "r2SCAN"}, "run_in": "r²SCAN with spin–orbit coupling", "as_run": ["The DFT code calculated the crystal again in r²SCAN with spin–orbit coupling, self-consistently and with no atom moved."], "in_general": "The DFT code finds the band edges self-consistently with spin–orbit coupling, on the ground state's structure. A Rashba or other linear coefficient is half the slope at which the spins' branches part, from where time reversal joins them. In r²SCAN, split-off energies lie typically 5% under the measurements in Carrier and Wei (arXiv:cond-mat/0403409). One giant Rashba splitting matches Sakano's photoemission (arXiv:1205.3005). The gaps are too narrow. The DFT code gives the levels and spins. Our own scripts take their differences and slopes, and take the crystal field out of a split-off energy by Hopfield's model."}, "notes": ["The DFT code calculated the crystal again in r²SCAN with spin–orbit coupling, self-consistently and with no atom moved.", "The crystal has an inversion, which with time reversal keeps every level twofold, so no band's spins are split."], "structure": {"cell": {"a": 11.058, "b": 10.6, "c": 19.535}, "sites": [["Bi", "8e", 0, 0.25, 0.1059], ["Bi", "8e", 0, 0.25, 0.3624], ["P", "8c", 0.0366, 0, 0.25], ["P", "8d", 0.25, 0.2814, 0], ["S", "16f", 0.0707, 0.0046, 0.6646], ["S", "16f", 0.0958, 0.1108, 0.4964], ["S", "16f", 0.1409, 0.1584, 0.2578], ["S", "16f", 0.2404, 0.1738, 0.0864]], "relaxed_in": "r²SCAN+rVV10", "starting_structure": "a measured one from the Crystallography Open Database"}, "values": {"band_gap_with_spin–orbit_coupling_in_r²SCAN_in_eV": 1.41, "split-off_energy_of_the_valence_edge_in_r²SCAN_in_eV": null, "spin_splitting_at_the_valence_edge_in_r²SCAN_in_meV": 0, "linear_coefficient_of_the_valence_edge's_spin_splitting_in_r²SCAN_in_eV_Å": 0, "share_of_Rashba's_pattern_in_the_valence_edge's_spins_in_r²SCAN_in_%": 0, "share_of_the_valence_edge's_spins_on_one_axis_in_r²SCAN_in_%": null, "overall_share_of_the_valence_edge's_spins_on_one_axis_in_r²SCAN_in_%": null, "split-off_energy_of_the_conduction_edge_in_r²SCAN_in_eV": null, "spin_splitting_at_the_conduction_edge_in_r²SCAN_in_meV": 0, "linear_coefficient_of_the_conduction_edge's_spin_splitting_in_r²SCAN_in_eV_Å": 0, "share_of_Rashba's_pattern_in_the_conduction_edge's_spins_in_r²SCAN_in_%": 0, "share_of_the_conduction_edge's_spins_on_one_axis_in_r²SCAN_in_%": null, "overall_share_of_the_conduction_edge's_spins_on_one_axis_in_r²SCAN_in_%": null, "valley_splitting_of_the_valence_edge_in_r²SCAN_in_meV": 0}, "notes_on_the_results": {"notes": ["Band gap with the coupling: 1.41 eV, indirect, from a point near k = (0.12, 0.02, 0.98) to the zone-boundary point k = (0, 0, 1), against 1.80 eV without it. At the conduction edge's k-point the direct gap is only 5.5 meV wider. Here k is in the reciprocal axes of the conventional cell.", "Without the coupling, neither edge is a threefold level that lies clear of the other bands, so no split-off energy is given."]}, "run_times": {"this_calculation": ["r²SCAN single point (48 atoms, 12 k-points): 49 s on 4 vCPUs (AMD EPYC).", "r²SCAN single point (48 atoms, 32 k-points): 18 s on 16 vCPUs (AMD EPYC).", "r²SCAN single point with band energies, 3 runs (48 atoms, 12 k-points): from 14 s (bands at 4 k-points) to 41 s (bands at 37 k-points) on 16 vCPUs (AMD EPYC), summing to 73 s.", "r²SCAN+SOC single point with band energies (48 atoms, 12 k-points, with a search for the band edges over many further k-points): 59 s on 16 vCPUs (AMD EPYC).", "Together these used 43 vCPU-minutes."]}}